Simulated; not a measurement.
{"material": "ErS on GaN(000-1)", "family": "contacts to nitride semiconductors", "design": {"semiconductor": "GaN", "face": "(000-1)", "contact": "ErS"}, "name": "ErS on GaN(000-1)", "semiconductor": "GaN", "semiconductor_face": "(000-1)", "contact": "ErS", "contact_structure": "relaxed from COD 1527342", "contact_space_group": "Fm-3m", "spin": "none, so any magnetic order is left out", "terminating_element": null, "segregated_element": null, "method": "Periodic cells of alternating semiconductor and contact, each with two interfaces and its own orientation of the contact, which takes the strain. The learned potential PET-MAD chose each cell's endings and arrangement. Our DFT code then relaxed all but the semiconductor's middle in r²SCAN (PAW, 480 eV). A barrier joins r²SCAN's Fermi level to the bulk's HSE06 band edges through the electrostatic potential in that middle, with spin–orbit coupling in the valence edge. It is the named face's, and the interface energy is the mean of that face's and the opposite one's. The interface energy is against the bulk semiconductor and the strained contact, whose strain energy is the learned potential's, at the chemical potentials given, which are in the middle of any range that is left free, and against the pure element for any added atoms. That with no reservoir has each cell at the potentials that favour it least, of those that the two crystals allow. A relaxation has settled once its forces are under 0.12 eV/Å and the next step promises under 0.03 eV, or once they are under 0.35 eV/Å and two steps have gained under 0.03 eV.", "check_against_measurements": {"summary": "This method failed its comparison with measurements on such contacts. Against published electron barriers of 13 contacts on GaN and AlN, it was 1.16 eV off (root mean square), though studies of n-type and p-type layers differ by more than that among themselves. Within one study, the difference between two contacts was 1.00 eV off, which is worse than the 0.42 eV of predicting none. AlGaN₂, BN, most compounds and interface energies are unchecked. That comparison came before the search was made to favour stoichiometric faces, and a rerun of most of its cases was still worse than predicting none. The calculated gaps of GaN and AlN are 3.15 and 5.61 eV, against a measured 3.43 (Liu et al., MRS Proceedings) and 6.02 (Physical Review B 82, 075208, 2010). So these values are this method's, and aren't known to be a real contact's.", "properties": {}}, "known_limit": "Where our DFT code holds a lanthanide's 4f shell in the core, it uses pslibrary's PAW files with an added f projector. That projector was set by agreement with VASP, so a repeat in VASP isn't wholly independent.", "notes": ["on this polar face the barrier is rough, as the potential's slope in the semiconductor's middle is followed in a straight line to the face", "the 4f electrons of Er are held in the core, as for a trivalent atom", "every interface is clean and at 0 K; the search lets the outer 3 to 4 Å of each crystal mix, which for a reactive metal can take up most or all of the contact, as that may be only 11 Å thick", "the search is short and can miss the lowest arrangement, and the barriers have no image lowering or band bending", "the k-mesh is shifted to leave out the zone's centre, so states at a band's very edge aren't sampled; a negative barrier means that the Fermi level lies in the band, and its size is rough", "VASP supplied the band edges' small steps from the k-mesh to the true extrema, and the spin–orbit shift", "the learned potential was given Y in place of Er", "in choosing the cells, any more or less N than a stoichiometric face has was priced at whichever end of the semiconductor's range of chemical potentials favours it least", "the search could add or remove outer atoms, so the element that meets the contact needn't be the one that usually ends this face"], "caution": "Some of these results are doubtful; see the notes after them.", "electron_barrier_eV": 0.02, "hole_barrier_eV": 3.13, "hse06_band_gap_eV": 3.15, "interface_energy_J_per_m2": 0.61, "interface_energy_with_no_reservoir_J_per_m2": 1.33, "values_are": "means over the cells", "cells_without_a_result": 0, "barrier_standard_error_eV": 0.19, "barrier_standard_error_is": "from the 0.27 eV by which such a contact's cells usually scatter", "chemical_potentials_against_the_elements_eV": {"Ga": -0.65, "N": -0.65, "Er": -2.24, "S": -2.24}, "cells": [{"contact_face": "(111)", "contact_strains_percent": [-4.3, -4.3], "area_angstrom2": 35.2, "formula": "Er14Ga32N34S12", "electron_barrier_eV": 0.16, "hole_barrier_eV": 2.99, "interface_energy_J_per_m2": 0.41, "rough_electron_barrier_at_the_opposite_face_eV": 0.96, "depth_of_the_deepest_atom_whose_bonding_differs_from_the_bulks_angstrom": 5.1, "k_mesh": [6, 6, 1], "largest_force_eV_per_angstrom": 0.037, "relaxation_settled": true, "thickest_mixed_layer_angstrom": 0.0, "contact_atoms": 26, "contact_atoms_over_3.6_angstrom_from_the_semiconductors": 15, "structure_from_the_learned_potential": {"lattice_angstrom": [[6.377, 0.0, 0.0], [3.188, 5.523, 0.0], [0.424, 0.23, 37.271]], "species": ["S", "S", "S", "Er", "Er", "Er", "N", "N", "N", "Ga", "Ga", "Ga", "N", "N", "N", "Ga", "Ga", "Ga", "Ga", "Ga", "N", "N", "N", "N", "Ga", "Ga", "Ga", "Ga", "N", "N", "N", "N", "Ga", "Ga", "Ga", "Ga", "N", "N", "N", "N", "Ga", "Ga", "Ga", "Ga", "N", "N", "N", "N", "Ga", "Ga", "Ga", "Ga", "N", "N", "N", "N", "Ga", "Ga", "Ga", "Ga", "N", "N", "N", "N", "Ga", "Ga", "Ga", "Ga", "N", "N", "N", "N", "Er", "Er", "S", "S", "S", "Er", "Er", "Er", "S", "S", "S", "Er", "Er", "Er", "S", "S", "S", "Er", "Er", "Er"], "cartesian_positions_angstrom": [[3.291, 4.389, -12.795], [3.321, 0.707, -12.8], [6.473, 2.525, -12.798], [5.393, 4.376, -10.893], [2.262, 2.529, -10.874], [5.448, 0.721, -10.796], [7.514, 4.371, -10.122], [1.239, 0.716, -10.078], [4.334, 2.538, -9.674], [7.233, 4.186, -8.288], [1.559, 0.898, -8.182], [3.584, 3.539, -7.905], [1.758, 2.742, -7.505], [3.148, 5.515, -7.49], [3.23, 0.136, -7.459], [4.807, 1.349, -7.777], [-0.004, -0.005, -5.487], [1.604, 2.753, -5.511], [3.178, 0.002, -5.486], [4.786, 2.767, -5.533], [4.78, 0.919, -4.878], [6.382, 3.676, -4.911], [1.588, 0.92, -4.892], [3.189, 3.678, -4.88], [4.783, 0.92, -2.917], [6.377, 3.682, -2.917], [1.594, 0.92, -2.917], [3.188, 3.682, -2.917], [0.0, 0.0, -2.277], [1.594, 2.761, -2.277], [3.188, 0.0, -2.277], [4.783, 2.761, -2.277], [0.0, 0.0, -0.32], [1.594, 2.761, -0.32], [3.188, 0.0, -0.32], [4.783, 2.761, -0.32], [4.783, 0.92, 0.32], [6.377, 3.682, 0.32], [1.594, 0.92, 0.32], [3.188, 3.682, 0.32], [4.783, 0.92, 2.277], [6.377, 3.682, 2.277], [1.594, 0.92, 2.277], [3.188, 3.682, 2.277], [0.0, 0.0, 2.917], [1.594, 2.761, 2.917], [3.188, 0.0, 2.917], [4.783, 2.761, 2.917], [0.004, 0.005, 4.86], [1.595, 2.76, 4.861], [3.186, 0.005, 4.86], [4.784, 2.764, 4.864], [4.783, 0.92, 5.509], [6.379, 3.686, 5.509], [1.595, 0.923, 5.527], [3.186, 3.685, 5.509], [6.401, 3.7, 7.441], [4.784, 0.896, 7.44], [3.164, 3.698, 7.441], [1.594, 0.924, 7.475], [4.782, 2.765, 8.048], [6.387, 5.522, 8.129], [9.556, 5.519, 8.128], [7.969, 2.775, 8.129], [4.784, 2.766, 9.907], [3.12, 0.049, 10.076], [1.593, 2.685, 10.076], [0.074, 0.046, 10.075], [1.595, 0.926, 10.703], [6.357, 3.686, 10.856], [4.792, 0.944, 10.856], [3.2, 3.67, 10.856], [7.974, 4.609, 12.344], [4.784, 2.771, 12.571], [3.719, 0.902, 14.212], [6.933, 2.78, 14.214], [3.701, 4.626, 14.214], [5.837, 4.614, 15.95], [5.856, 0.934, 15.951], [2.659, 2.756, 15.95], [4.785, 2.771, 17.626], [7.974, 4.611, 17.619], [1.597, 0.93, 17.63], [3.722, 0.927, 19.335], [6.911, 2.768, 19.336], [3.722, 4.611, 19.336], [5.85, 4.612, 21.045], [5.849, 0.929, 21.05], [2.659, 2.771, 21.045], [4.783, 2.773, 22.702], [7.97, 4.606, 22.71], [1.601, 0.928, 22.71]]}, "structure_relaxed_in_r2scan": {"lattice_angstrom": [[6.377, 0.0, 0.0], [3.188, 5.523, 0.0], [0.539, -0.164, 36.839]], "species": ["S", "S", "S", "Er", "Er", "Er", "N", "N", "N", "Ga", "Ga", "Ga", "N", "N", "N", "Ga", "Ga", "Ga", "Ga", "Ga", "N", "N", "N", "N", "Ga", "Ga", "Ga", "Ga", "N", "N", "N", "N", "Ga", "Ga", "Ga", "Ga", "N", "N", "N", "N", "Ga", "Ga", "Ga", "Ga", "N", "N", "N", "N", "Ga", "Ga", "Ga", "Ga", "N", "N", "N", "N", "Ga", "Ga", "Ga", "Ga", "N", "N", "N", "N", "Ga", "Ga", "Ga", "Ga", "N", "N", "N", "N", "Er", "Er", "S", "S", "S", "Er", "Er", "Er", "S", "S", "S", "Er", "Er", "Er", "S", "S", "S", "Er", "Er", "Er"], "cartesian_positions_angstrom": [[3.168, 4.805, -12.818], [3.212, 1.089, -12.81], [6.331, 2.902, -12.791], [5.26, 4.787, -10.944], [2.137, 2.927, -10.93], [5.309, 1.14, -10.633], [7.377, 4.679, -10.125], [1.162, 1.093, -10.077], [4.131, 3.134, -9.881], [7.122, 4.171, -8.341], [1.552, 0.976, -8.189], [3.63, 3.536, -7.996], [1.759, 2.809, -7.507], [3.302, 5.413, -7.417], [3.208, 0.128, -7.437], [4.928, 1.174, -7.825], [0.036, -0.026, -5.479], [1.602, 2.779, -5.535], [3.174, 0.006, -5.504], [4.764, 2.773, -5.578], [4.796, 0.915, -4.877], [6.368, 3.678, -4.898], [1.602, 0.944, -4.862], [3.185, 3.67, -4.837], [4.783, 0.92, -2.917], [6.377, 3.682, -2.917], [1.594, 0.92, -2.917], [3.188, 3.682, -2.917], [0.0, 0.0, -2.277], [1.594, 2.761, -2.277], [3.188, 0.0, -2.277], [4.783, 2.761, -2.277], [0.0, 0.0, -0.32], [1.594, 2.761, -0.32], [3.188, 0.0, -0.32], [4.783, 2.761, -0.32], [4.783, 0.92, 0.32], [6.377, 3.682, 0.32], [1.594, 0.92, 0.32], [3.188, 3.682, 0.32], [4.783, 0.92, 2.277], [6.377, 3.682, 2.277], [1.594, 0.92, 2.277], [3.188, 3.682, 2.277], [0.0, 0.0, 2.917], [1.594, 2.761, 2.917], [3.188, 0.0, 2.917], [4.783, 2.761, 2.917], [0.007, 0.004, 4.867], [1.596, 2.759, 4.867], [3.187, 0.005, 4.867], [4.785, 2.763, 4.868], [4.786, 0.921, 5.505], [6.38, 3.685, 5.504], [1.597, 0.923, 5.525], [3.189, 3.684, 5.504], [6.398, 3.697, 7.449], [4.784, 0.896, 7.45], [3.165, 3.693, 7.45], [1.594, 0.921, 7.491], [4.783, 2.763, 8.05], [6.388, 5.519, 8.114], [9.556, 5.515, 8.111], [7.968, 2.775, 8.114], [4.785, 2.765, 9.929], [3.132, 0.041, 10.092], [1.59, 2.694, 10.09], [0.065, 0.034, 10.085], [1.595, 0.923, 10.668], [6.361, 3.689, 10.835], [4.798, 0.934, 10.828], [3.194, 3.667, 10.828], [7.982, 4.601, 12.378], [4.782, 2.754, 12.589], [3.714, 0.887, 14.107], [6.942, 2.757, 14.108], [3.704, 4.614, 14.115], [5.818, 4.642, 15.785], [5.881, 0.915, 15.767], [2.658, 2.707, 15.763], [4.785, 2.773, 17.424], [7.96, 4.604, 17.424], [1.587, 0.927, 17.436], [3.682, 0.974, 19.088], [6.958, 2.682, 19.103], [3.697, 4.641, 19.094], [5.85, 4.597, 20.72], [5.831, 0.916, 20.742], [2.664, 2.765, 20.733], [4.772, 2.747, 22.345], [7.984, 4.578, 22.345], [1.579, 0.969, 22.357]]}}, {"contact_face": "(100)", "contact_strains_percent": [1.5, -2.3], "area_angstrom2": 44.0, "formula": "Er15Ga44N45S15", "electron_barrier_eV": -0.12, "hole_barrier_eV": 3.28, "interface_energy_J_per_m2": 0.81, "rough_electron_barrier_at_the_opposite_face_eV": 1.96, "depth_of_the_deepest_atom_whose_bonding_differs_from_the_bulks_angstrom": 5.2, "k_mesh": [6, 4, 1], "largest_force_eV_per_angstrom": 0.092, "relaxation_settled": true, "thickest_mixed_layer_angstrom": 0.0, "contact_atoms": 30, "contact_atoms_over_3.6_angstrom_from_the_semiconductors": 18, "structure_from_the_learned_potential": {"lattice_angstrom": [[4.783, 2.761, 0.0], [-6.377, 5.523, 0.0], [0.25, -2.294, 38.397]], "species": ["S", "Er", "Er", "S", "S", "Er", "S", "S", "S", "Er", "Er", "Er", "N", "N", "Ga", "Ga", "N", "N", "N", "Ga", "Ga", "Ga", "Ga", "N", "N", "Ga", "N", "N", "Ga", "Ga", "N", "Ga", "Ga", "Ga", "Ga", "Ga", "N", "N", "N", "N", "N", "Ga", "Ga", "Ga", "Ga", "Ga", "N", "N", "N", "N", "N", "Ga", "Ga", "Ga", "Ga", "Ga", "N", "N", "N", "N", "N", "Ga", "Ga", "Ga", "Ga", "Ga", "N", "N", "N", "N", "N", "Ga", "Ga", "Ga", "Ga", "Ga", "N", "N", "N", "N", "N", "Ga", "Ga", "Ga", "Ga", "Ga", "N", "N", "N", "N", "N", "Ga", "Ga", "Ga", "Ga", "Ga", "N", "N", "N", "N", "N", "Er", "Er", "Er", "S", "S", "S", "S", "S", "S", "Er", "Er", "Er", "Er", "Er", "Er", "S", "S", "S"], "cartesian_positions_angstrom": [[-2.666, 7.664, -16.484], [-2.401, 1.664, -16.584], [-1.352, 5.371, -16.575], [-0.016, 3.056, -16.45], [-3.737, 3.98, -16.442], [-5.058, 6.283, -16.487], [-1.422, 5.457, -13.778], [-2.36, 1.561, -13.786], [-5.006, 6.311, -13.547], [-3.741, 3.905, -13.642], [-0.08, 3.086, -13.646], [4.26, 2.45, -11.69], [-3.763, 3.456, -11.341], [-0.475, 3.287, -11.343], [-0.463, 5.14, -10.61], [-2.151, 2.54, -10.618], [-2.158, 6.119, -10.475], [2.633, 3.343, -10.482], [1.046, 0.596, -10.188], [-3.748, 5.207, -10.652], [1.048, 2.421, -10.658], [-1.979, 6.245, -8.416], [2.827, 3.439, -8.42], [-0.352, 5.211, -8.68], [-2.037, 2.603, -8.694], [1.237, 0.71, -8.159], [-3.49, 5.301, -7.609], [1.255, 2.606, -7.611], [-3.63, 3.269, -7.74], [-0.58, 3.488, -7.742], [4.416, 2.547, -7.625], [-3.228, 5.502, -5.571], [-1.559, 2.844, -5.512], [0.094, 5.511, -5.506], [-0.096, -0.055, -5.587], [1.555, 2.737, -5.571], [-4.843, 6.407, -4.954], [-3.149, 3.731, -4.802], [-1.6, 6.403, -4.947], [3.15, 3.692, -4.944], [0.061, 3.691, -4.804], [-4.783, 6.443, -2.917], [-3.188, 3.682, -2.917], [-1.594, 6.443, -2.917], [3.188, 3.682, -2.917], [0.0, 3.682, -2.917], [-3.188, 5.522, -2.277], [-1.594, 2.761, -2.277], [0.0, 5.522, -2.277], [0.0, 0.0, -2.277], [1.594, 2.761, -2.277], [-3.188, 5.522, -0.32], [-1.594, 2.761, -0.32], [0.0, 5.522, -0.32], [0.0, 0.0, -0.32], [1.594, 2.761, -0.32], [-4.783, 6.443, 0.32], [-3.188, 3.682, 0.32], [-1.594, 6.443, 0.32], [3.188, 3.682, 0.32], [0.0, 3.682, 0.32], [-4.783, 6.443, 2.277], [-3.188, 3.682, 2.277], [-1.594, 6.443, 2.277], [3.188, 3.682, 2.277], [0.0, 3.682, 2.277], [-3.188, 5.522, 2.917], [-1.594, 2.761, 2.917], [0.0, 5.522, 2.917], [0.0, 0.0, 2.917], [1.594, 2.761, 2.917], [-3.19, 5.522, 4.861], [-1.587, 2.768, 4.863], [0.004, 5.521, 4.863], [-0.004, 0.003, 4.861], [1.593, 2.77, 4.863], [-4.786, 6.448, 5.502], [-3.185, 3.679, 5.514], [-1.594, 6.441, 5.502], [3.186, 3.69, 5.514], [0.003, 3.686, 5.534], [1.582, 0.93, 7.433], [-1.597, 6.434, 7.432], [-3.175, 3.669, 7.451], [3.18, 3.706, 7.451], [0.011, 3.692, 7.484], [-3.206, 5.515, 8.069], [4.764, 2.756, 8.068], [0.002, 5.548, 8.126], [1.613, 2.757, 8.127], [-1.579, 2.775, 8.152], [-3.285, 5.496, 9.967], [-1.67, 8.221, 9.965], [-0.015, 5.597, 10.06], [1.648, 2.723, 10.061], [-1.496, 2.826, 10.104], [-1.698, 6.41, 10.728], [-4.868, 6.378, 10.726], [0.121, 3.758, 10.751], [-3.125, 3.696, 10.854], [3.229, 3.741, 10.852], [1.452, 4.538, 12.456], [0.237, 0.811, 12.661], [-2.378, 5.345, 12.671], [2.64, 2.136, 13.586], [-0.03, 6.762, 13.601], [-1.026, 3.1, 13.629], [-2.422, 5.366, 16.262], [0.235, 0.764, 16.28], [1.298, 4.447, 16.304], [-0.029, 6.744, 16.362], [2.625, 2.146, 16.336], [-1.096, 3.064, 16.366], [1.302, 4.447, 19.15], [0.238, 0.763, 19.139], [-2.421, 5.366, 19.106], [2.629, 2.143, 19.078], [-0.03, 6.747, 19.136], [-1.092, 3.069, 19.095]]}, "structure_relaxed_in_r2scan": {"lattice_angstrom": [[4.783, 2.761, 0.0], [-6.377, 5.523, 0.0], [0.339, -2.252, 38.06]], "species": ["S", "Er", "Er", "S", "S", "Er", "S", "S", "S", "Er", "Er", "Er", "N", "N", "Ga", "Ga", "N", "N", "N", "Ga", "Ga", "Ga", "Ga", "N", "N", "Ga", "N", "N", "Ga", "Ga", "N", "Ga", "Ga", "Ga", "Ga", "Ga", "N", "N", "N", "N", "N", "Ga", "Ga", "Ga", "Ga", "Ga", "N", "N", "N", "N", "N", "Ga", "Ga", "Ga", "Ga", "Ga", "N", "N", "N", "N", "N", "Ga", "Ga", "Ga", "Ga", "Ga", "N", "N", "N", "N", "N", "Ga", "Ga", "Ga", "Ga", "Ga", "N", "N", "N", "N", "N", "Ga", "Ga", "Ga", "Ga", "Ga", "N", "N", "N", "N", "N", "Ga", "Ga", "Ga", "Ga", "Ga", "N", "N", "N", "N", "N", "Er", "Er", "Er", "S", "S", "S", "S", "S", "S", "Er", "Er", "Er", "Er", "Er", "Er", "S", "S", "S"], "cartesian_positions_angstrom": [[-2.75, 7.62, -16.404], [-2.48, 1.611, -16.476], [-1.435, 5.34, -16.471], [-0.102, 3.014, -16.376], [-3.813, 3.935, -16.37], [-5.14, 6.238, -16.394], [-1.484, 5.39, -13.756], [-2.449, 1.546, -13.761], [-5.115, 6.253, -13.55], [-3.813, 3.87, -13.608], [-0.15, 3.048, -13.61], [4.242, 2.447, -11.614], [-3.816, 3.447, -11.357], [-0.517, 3.255, -11.358], [-0.518, 5.111, -10.624], [-2.208, 2.517, -10.626], [-2.206, 6.107, -10.496], [2.592, 3.318, -10.499], [0.992, 0.572, -10.177], [-3.795, 5.193, -10.644], [1.006, 2.398, -10.646], [-2.002, 6.231, -8.42], [2.802, 3.433, -8.421], [-0.395, 5.174, -8.712], [-2.093, 2.592, -8.714], [1.216, 0.702, -8.138], [-3.512, 5.297, -7.62], [1.238, 2.593, -7.62], [-3.694, 3.235, -7.733], [-0.64, 3.464, -7.733], [4.394, 2.536, -7.621], [-3.227, 5.49, -5.569], [-1.54, 2.861, -5.522], [0.115, 5.52, -5.521], [-0.101, -0.058, -5.578], [1.547, 2.744, -5.569], [-4.837, 6.411, -4.943], [-3.133, 3.736, -4.784], [-1.601, 6.406, -4.928], [3.154, 3.694, -4.928], [0.075, 3.703, -4.784], [-4.783, 6.443, -2.917], [-3.188, 3.682, -2.917], [-1.594, 6.443, -2.917], [3.188, 3.682, -2.917], [0.0, 3.682, -2.917], [-3.188, 5.522, -2.277], [-1.594, 2.761, -2.277], [0.0, 5.522, -2.277], [0.0, 0.0, -2.277], [1.594, 2.761, -2.277], [-3.188, 5.522, -0.32], [-1.594, 2.761, -0.32], [0.0, 5.522, -0.32], [0.0, 0.0, -0.32], [1.594, 2.761, -0.32], [-4.783, 6.443, 0.32], [-3.188, 3.682, 0.32], [-1.594, 6.443, 0.32], [3.188, 3.682, 0.32], [0.0, 3.682, 0.32], [-4.783, 6.443, 2.277], [-3.188, 3.682, 2.277], [-1.594, 6.443, 2.277], [3.188, 3.682, 2.277], [0.0, 3.682, 2.277], [-3.188, 5.522, 2.917], [-1.594, 2.761, 2.917], [0.0, 5.522, 2.917], [0.0, 0.0, 2.917], [1.594, 2.761, 2.917], [-3.194, 5.518, 4.861], [-1.59, 2.765, 4.863], [0.001, 5.519, 4.864], [-0.007, -0.001, 4.861], [1.59, 2.766, 4.864], [-4.79, 6.444, 5.506], [-3.187, 3.677, 5.514], [-1.598, 6.438, 5.505], [3.184, 3.688, 5.514], [0.002, 3.684, 5.534], [1.576, 0.921, 7.444], [-1.605, 6.43, 7.443], [-3.179, 3.667, 7.458], [3.178, 3.7, 7.458], [0.009, 3.689, 7.491], [-3.213, 5.51, 8.077], [4.758, 2.749, 8.075], [-0.003, 5.546, 8.119], [1.611, 2.751, 8.119], [-1.58, 2.772, 8.143], [-3.293, 5.485, 9.994], [-1.681, 8.215, 9.992], [-0.017, 5.591, 10.072], [1.644, 2.718, 10.072], [-1.494, 2.822, 10.118], [-1.708, 6.39, 10.73], [-4.889, 6.376, 10.727], [0.132, 3.761, 10.728], [-3.127, 3.683, 10.839], [3.22, 3.74, 10.836], [1.462, 4.536, 12.447], [0.261, 0.809, 12.68], [-2.362, 5.355, 12.689], [2.643, 2.138, 13.504], [-0.022, 6.757, 13.514], [-1.016, 3.101, 13.536], [-2.411, 5.367, 16.082], [0.246, 0.763, 16.108], [1.315, 4.45, 16.146], [-0.018, 6.743, 16.232], [2.633, 2.144, 16.211], [-1.078, 3.071, 16.23], [1.3, 4.446, 18.945], [0.252, 0.765, 18.935], [-2.41, 5.366, 18.91], [2.644, 2.144, 18.895], [-0.021, 6.748, 18.941], [-1.089, 3.067, 18.906]]}}], "notes_on_the_results": {"notes": ["at electron barriers under 0.29 eV the Fermi level is inside r²SCAN's own conduction band, whose electrons may hold the barrier up", "the search could add or remove atoms at the chemical potentials given, as if from a reservoir, and the interface energy includes what that gained; had the two crystals been their only source, with pure elements left over, the same cells would give 1.33 J/m², or less if those elements reacted in turn"]}, "run_times": ["structure search with the learned potential PET-MAD, 2 runs (92 to 119 atoms): 502 to 593 s each on 16 vCPUs (AMD EPYC).", "r²SCAN relaxation in our DFT code, 2 runs (92 to 119 atoms): 199 to 272 s each on 16 vCPUs (AMD EPYC).", "r²SCAN single point in our DFT code (92 atoms): 319 s on 16 vCPUs (AMD EPYC).", "r²SCAN single point in our DFT code (119 atoms): 148 s on 16 vCPUs (AMD EPYC)."]}